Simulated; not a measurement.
{"formula": "Ca3SnTe4", "space_group": "Cmmm", "property": "Mössbauer parameters", "of": {"nucleus": "119Sn"}, "method": {"name": "r²SCAN+rVV10", "program": "dft", "known_error": "In our tests its isomer shifts missed 27 measured ones by 0.12 mm/s on average, and its splittings were typically a quarter off, and too large for tin(II)."}, "notes": ["The parameters are for atoms at rest. Velocities are for the γ ray of 23.87 keV. The splitting has the sign of eQVzz, for the excited level's tabulated quadrupole moment Q of −132 mb (Stone, IAEA, INDC(NDS)-0833, 2021).", "The isomer shift is against CaSnO₃ or SnO₂, from the density at the nucleus by a straight line that is fitted to the measured shifts of 27 sites. How well it ranks similar crystals hasn't been tested.", "Spin–orbit coupling is left out, which can move the gradients at and beside Sn and Te. In our tests it moved some heavy elements' by next to nothing, and Bi's in Bi₂Se₃ by over half.", "The remaining notes are on the crystal's structure and ground state.", "The gap in r²SCAN+rVV10 is typically 20 to 30% too narrow, by our tests."], "structure": {"cell": {"a": 9.014, "b": 12.731, "c": 4.491}, "sites": [["Ca", "2a", 0, 0, 0], ["Ca", "4f", 0.25, 0.25, 0.5], ["Sn", "2b", 0.5, 0, 0], ["Te", "4h", 0.2492, 0, 0.5], ["Te", "4i", 0, 0.2498, 0]], "relaxed_in": "r²SCAN+rVV10", "starting_structure": "a calculated one from the Alexandria database"}, "values": {"sites": {"Sn": {"isomer_shift_mm_per_s": 3.84, "quadrupole_splitting_mm_per_s": 0.07, "Vzz_1e21_V_per_m2": -0.85, "asymmetry": 0.41, "Vzz_axis": "along c"}}}, "ground_state": {"method": "r²SCAN+rVV10", "program": "dft", "energy_above_hull_meV_per_atom": 29, "magnetic_order": "none"}, "notes_on_the_results": {"notes": ["By Löwdin's projections, Sn's valence shell holds 1.94 s and 1.79 p electrons, of which the p orbital along the axis of Vzz holds 0.60 electrons, and the two across it 0.59 each on average. These counts move charge from anions to cations, so they compare only between sites with like neighbours, and to about 0.03 electron. In our tests an imbalance of under 0.2 electron followed the gradient poorly. In a few test crystals an s electron was worth about +3.6 mm/s of shift, and a p electron −0.4."]}, "run_times": {"this_property": ["r²SCAN+rVV10 single point with electric field gradients (8 atoms, 144 k-points): 14 s on 4 vCPUs (AMD EPYC).", "r²SCAN+rVV10 single point (8 atoms, 144 k-points): 18 s on 4 vCPUs (AMD EPYC).", "Together these used 2.1 vCPU-minutes."]}}